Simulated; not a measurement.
{"formula": "Y2MoO6", "space_group": "I4_1/acd", "property": "refractive index and optical absorption", "method": {"name": "r²SCAN by independent particles, moved to HSE06's gap, without excitons, local fields, phonons or spin–orbit coupling", "program": "dft", "known_error": "In our tests on 54 crystals with direct gaps over 1.2 eV, it missed the refractive index measured below the gap by 3% on average, while Abbe numbers were about a quarter too high, and absorption near the edge was often only half the measured."}, "notes": ["The onsets share the error of HSE06's gap. In our tests on 25 oxides of early transition metals to which it gave 2 to 4 eV, HSE06 missed the measured gap, mostly an edge of absorption, by 0.4 eV on average, and was usually too wide.", "The remaining notes are on the crystal's structure and ground state.", "The gap in r²SCAN is typically 20 to 30% too narrow, by our tests."], "caution": "The crystal's structure or ground state is in some doubt; see the notes after the results.", "structure": {"origin_choice": 2, "cell": {"a": 5.474, "c": 30.93}, "sites": [["Y", "16d", 0, 0.25, 0.0366], ["Mo", "8a", 0, 0.25, 0.375], ["O", "16e", 0.2424, 0, 0.25], ["O", "32g", 0.1738, 0.0716, 0.8377]], "relaxed_in": "r²SCAN", "starting_structure": "a guess, made by putting other elements into another crystal's structure, and relaxing or resizing it with learned potentials"}, "values": {"refractive_index_at_long_wavelengths": 2.12, "electronic_permittivity": 4.48, "refractive_index_at_589_nm": 2.18, "refractive_index_at_589_nm_by_polarisation": {"across c": 2.15, "along c": 2.24}, "birefringence_at_long_wavelengths": 0.08, "birefringence_at_589_nm": 0.09, "abbe_number": 26, "onset_of_direct_absorption_at_1_per_μm_eV": 3.8, "onset_above_band_gap_eV": 0.13, "onset_of_direct_absorption_at_10_per_μm_eV": 4.65, "direct_absorption_at_589_nm_per_μm": 0, "efficiency_of_an_ideal_solar_cell_0.5_μm_thick_by_direct_absorption_percent": 0.2}, "ground_state": {"method": "r²SCAN", "program": "dft", "energy_above_hull_meV_per_atom": 18, "magnetic_order": "none"}, "notes_on_the_results": {"notes": ["Every transition is moved up by 0.97 eV, which makes the least direct gap 3.80 eV, as in HSE06. The band gap in HSE06 is 3.68 eV, and without phonons nothing is absorbed between the two.", "The transition across r²SCAN's least direct gap, at Γ, is forbidden or nearly so: its Kane energy 2|p|²/m is under 0.01 eV. The first transition at that point whose mean Kane energy is 1 eV or more lies 1.24 eV higher.", "The polarisations' onsets lie close together: their spread, from where one reaches 1 per μm to where all do, is 0.02 eV.", "Up to 11 eV, the mean ε₂, smoothed, has peaks of 4.3 at 5.5 eV, 4.7 at 6.2 eV and 7.1 at 9.5 eV.", "The remaining notes are on the crystal's structure and ground state.", "The crystal lies 18 meV per atom above another structure of this formula, a measured one (COD 1533443) in space group C2/c."]}, "run_times": {"this_property": ["HSE06 single point with band energies (36 atoms, 25 k-points, bands at 6 k-points): 70 s on 16 vCPUs (AMD EPYC).", "r²SCAN single point with independent-particle optics, 2 runs (36 atoms, 49 k-points): 38 s (1 k-point for the optics, 115 empty bands) and 16 min (162 empty bands) on 4 vCPUs (AMD EPYC).", "Together these used 85 vCPU-minutes."]}}